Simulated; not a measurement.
{"formula": "Mg2TeS", "space_group": "I-42d", "property": "Seebeck coefficient against doping and temperature", "of": {"carriers": "holes"}, "method": {"name": "Boltzmann equation at a constant relaxation time, on r²SCAN's bands with spin–orbit coupling and without rVV10", "program": "The DFT code and BoltzTraP2 26.3.1", "known_error": "In our only tests with gaps over 1 eV in r²SCAN, on three oxides and TiCoSb, whose gaps reach 2.2 eV, it fell short of all 14 measured coefficients, typically by a third."}, "notes": ["BoltzTraP2 interpolated the bands from 121 k-points that symmetry leaves distinct, and misses further points near the edges by about 1 meV.", "Each mass is that of one parabolic band with as many holes and the same conductivity or Seebeck coefficient.", "The values without an axis are for grains of all orientations side by side.", "While one sign of carrier conducts, the coefficient depends on how the relaxation time changes with energy, and not on its length. The second set of values has scattering in proportion to the density of states, which in doped crystals missed measurements by more, nearly always falling short, and sometimes had the wrong sign.", "Doping only moves the Fermi level in the static crystal's bands, which is crude at 10²¹ per cm³. Phonon drag and polarons are left out, and whether the crystal can be so doped or so heated isn't calculated.", "The remaining notes are on the crystal's structure and ground state.", "The gap in r²SCAN+rVV10 is typically 20 to 30% too narrow, by our tests.", "With spin–orbit coupling a gap in r²SCAN+rVV10 is usually too narrow, so it needn't be nearer the real one than the gap without."], "caution": "Some of these results are doubtful; see the notes after them.", "structure": {"cell": {"a": 6.052, "c": 11.97}, "sites": [["Mg", "8d", 0.2935, 0.25, 0.125], ["Te", "4a", 0, 0, 0], ["S", "4b", 0, 0, 0.5]], "relaxed_in": "r²SCAN+rVV10", "starting_structure": "a calculated one from the Alexandria database"}, "values": {"net_doping_per_cm3": [1e+18, 1e+19, 1e+20, 1e+21], "seebeck_coefficient_microvolt_per_K": {"300 K": [649, 452, 270, 133], "600 K": [770, 572, 375, 188], "900 K": [810, 612, 414, 218]}, "seebeck_coefficient_with_scattering_by_density_of_states_microvolt_per_K": {"300 K": [511, 314, 135, 54], "600 K": [673, 475, 283, 140], "900 K": [763, 565, 370, 199]}, "seebeck_coefficient_by_axis_microvolt_per_K": {"a": {"300 K": [684, 488, 303, 147], "600 K": [785, 586, 389, 196], "900 K": [820, 622, 423, 226]}, "c": {"300 K": [631, 434, 252, 122], "600 K": [759, 561, 365, 182], "900 K": [802, 604, 406, 211]}}, "conductivity_over_relaxation_time_1e18_per_ohm_m_s": {"300 K": [0.01, 0.1, 0.95, 7.2], "600 K": [0.007, 0.07, 0.69, 6.2], "900 K": [0.0059, 0.059, 0.58, 5.5]}, "conductivity_over_relaxation_time_by_axis_1e18_per_ohm_m_s": {"a": {"300 K": [0.0054, 0.053, 0.51, 4.7], "600 K": [0.0044, 0.044, 0.44, 4.1], "900 K": [0.0039, 0.039, 0.39, 3.7]}, "c": {"300 K": [0.021, 0.2, 1.8, 12], "600 K": [0.012, 0.12, 1.2, 10], "900 K": [0.0098, 0.098, 0.97, 9.0]}}, "fermi_level_below_the_valence_band_top_eV": {"300 K": [-0.12, -0.06, 0.0, 0.08], "600 K": [-0.33, -0.21, -0.09, 0.05], "900 K": [-0.55, -0.37, -0.19, 0.0]}, "conductivity_mass_in_electron_masses": {"300 K": [2.7, 2.7, 3.0, 3.9], "600 K": [4.0, 4.0, 4.1, 4.5], "900 K": [4.8, 4.8, 4.8, 5.1]}, "seebeck_mass_in_electron_masses": {"300 K": [3.3, 3.4, 3.7, 5.2], "600 K": [4.2, 4.3, 4.3, 4.3], "900 K": [3.9, 3.9, 3.9, 3.7]}, "highest_power_factor_over_relaxation_time_1e10_W_per_m_K2_s": {"300 K": 13, "600 K": 22, "900 K": 26}, "doping_at_that_power_factor_per_cm3": {"300 K": 1e+21, "600 K": 1e+21, "900 K": 1e+21}, "seebeck_coefficient_at_that_power_factor_microvolt_per_K": {"300 K": 133, "600 K": 188, "900 K": 218}, "gap_of_these_bands_eV": 3.05}, "ground_state": {"method": "r²SCAN+rVV10", "program": "dft", "energy_above_hull_meV_per_atom": 55, "magnetic_order": "none"}, "notes_on_the_results": {"notes": ["The bands have a gap of 3.05 eV, against a gap of 3.17 eV without spin–orbit coupling.", "Within 0.3 eV of their top, the valence bands have maxima at Γ (one valley), at the zone-boundary point k = (0.5, 0.5, 0) (2 valleys, in one spin–orbit branch, 0.20 eV lower), at the zone-boundary point k = (0.5, 0.5, 0) (2 valleys, in one spin–orbit branch, 0.23 eV lower) and at Γ (one valley, 0.24 eV lower). Here k is in the reciprocal axes of the conventional cell. Valleys with a barrier of under 15 meV between them count as one. Where the coupling parts the spins, a valley that is named for a point may lie beside it.", "The highest power factor is sought among the dopings of 10¹⁷ to 10²¹ per cm³ that give the coefficient the carriers' own sign, and leave the Fermi level within 0.5 eV of the gap. At 300, 600 and 900 K it is still rising at one of those limits.", "The remaining notes are on the crystal's structure and ground state.", "Learned potentials relaxed some other structures of this formula and put them higher, and DFT didn't calculate them, so one may still be lower."]}, "run_times": {"this_property": ["r²SCAN single point, 2 runs (8 atoms): 8 s (75 k-points) and 15 s (200 k-points) on 4 vCPUs (Intel Xeon).", "r²SCAN single point with band energies, 2 runs (8 atoms, 75 k-points): 9 s (bands at 10 k-points) and 11 s (bands at 49 k-points) on 4 vCPUs (Intel Xeon 6975P-C).", "r²SCAN+SOC single point with band energies, 3 runs (8 atoms, 75 k-points): from 12 s (bands at 27 k-points) to 18 s (bands at 94 k-points) on 16 vCPUs (AMD EPYC), summing to 42 s.", "BoltzTraP2, band interpolation and Boltzmann transport (8 atoms, 16 bands, 121 irreducible k-points): 7 s on 4 vCPUs (Intel Xeon).", "BoltzTraP2, band interpolation and search for valleys (8 atoms, 16 bands, 121 irreducible k-points): 3 s on 4 vCPUs (Intel Xeon).", "Together these used 15 vCPU-minutes."]}}